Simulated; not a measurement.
{"formula": "Na2CaHfSe4", "space_group": "P2/m", "property": "refractive index and optical absorption", "method": {"name": "r²SCAN by independent particles, moved to HSE06's gap, without excitons, local fields, phonons or spin–orbit coupling", "program": "dft", "known_error": "In our tests on 54 crystals with direct gaps over 1.2 eV, it missed the refractive index measured below the gap by 3% on average, while Abbe numbers were about a quarter too high, and absorption near the edge was often only half the measured."}, "notes": ["The onsets share the error of HSE06's gap. In our tests on 150 semiconductors to which it gave 1 to 4 eV, HSE06 missed the measured gap by 0.3 eV on average, and was up to about 1 eV too narrow in ionic ones.", "The remaining notes are on the crystal's structure and ground state.", "The gap in r²SCAN is typically 20 to 30% too narrow, by our tests."], "caution": "Some of these results are doubtful; see the notes after them.", "values": {"refractive_index_at_long_wavelengths": 2.45, "electronic_permittivity": 6.02, "refractive_index_at_589_nm": 2.67, "refractive_index_at_589_nm_by_polarisation": {"at 41° from c": 2.49, "along b": 2.76, "at 23° from a": 2.77}, "birefringence_at_long_wavelengths": 0.204, "birefringence_at_589_nm": 0.276, "abbe_number": null, "onset_of_direct_absorption_at_1_per_μm_eV": 1.84, "onset_above_band_gap_eV": 0.18, "onset_of_direct_absorption_at_10_per_μm_eV": 3.17, "direct_absorption_at_589_nm_per_μm": 1.9, "efficiency_of_an_ideal_solar_cell_0.5_μm_thick_by_direct_absorption_percent": 21.0}, "structure": {"cell": {"a": 7.076, "b": 4.012, "c": 7.245, "beta": 108.17}, "sites": [["Na", "1a", 0, 0, 0], ["Na", "1e", 0.5, 0.5, 0], ["Ca", "1f", 0, 0.5, 0.5], ["Hf", "1g", 0.5, 0, 0.5], ["Se", "2m", 0.2673, 0, 0.7269], ["Se", "2n", 0.2782, 0.5, 0.2782]], "relaxed_in": "r²SCAN", "starting_structure": "a calculated one from the Alexandria database"}, "ground_state": {"method": "r²SCAN", "program": "dft", "energy_above_hull_meV_per_atom": 31, "magnetic_order": "none"}, "notes_on_the_results": {"notes": ["Every transition is moved up by 0.46 eV, which makes the least direct gap 1.66 eV, as in HSE06. That is also its band gap.", "The transition across r²SCAN's least direct gap, at Γ, is weak: its Kane energy 2|p|²/m is 0.21 eV, as a mean over polarisations. The first transition at that point whose mean Kane energy is 1 eV or more lies 1.49 eV higher.", "Some polarisation reaches 1 per μm at 1.71 eV, and at 3.13 eV all of them do, a spread of 1.43 eV. The first polarisation lies along b and the last at 22° from c, 90° apart. In between, the strongest absorption falls back to 1.5 per μm, at 2.93 eV.", "Up to 9 eV, the mean ε₂, smoothed by 0.1 eV, has peaks of 0.52 at 2.3 eV, 11 at 3.6 eV and 7.4 at 6.5 eV.", "Light of 589 nm lies above the direct gap, so the index there is the real part of a complex one, which we haven't tested and which can change fast with the wavelength. The mean index rises by 0.1044 from 656 to 486 nm, for an Abbe number of 16.0, which doesn't count, since the crystal absorbs at or near those wavelengths.", "Sunlight (AM1.5G) offers 23.7 mA/cm² above the band gap of 1.66 eV, of which a film 500 nm thick on a mirror, with no reflection at its front, absorbs 16.8. With only the radiative loss of a perfect absorber with that gap, a film's efficiency would be 21.0%.", "Spin–orbit coupling, which is left out, narrows the least direct gap by 0.08 eV, and may move the onsets by as much."]}, "run_times": {"this_property": ["HSE06 single point with band energies (8 atoms, 80 k-points, bands at 2 k-points): 38 s on 16 vCPUs (Intel Xeon).", "r²SCAN single point with independent-particle optics (8 atoms, 96 k-points, 48-point k-mesh for the optics, 106 bands, k·p interpolation between the k-points): 99 s on 4 vCPUs (Intel Xeon).", "r²SCAN single point with independent-particle optics (8 atoms, 96 k-points, 1 k-point for the optics, 23 empty bands): 32 s on 4 vCPUs (Intel Xeon).", "Together these used 19 vCPU-minutes."]}}